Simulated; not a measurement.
{"material": "amorphous Ag₂₅Te₆₆Se₉", "nominal_atomic_percent": {"Ag": 25.0, "Se": 9.0, "Te": 66.0}, "how_its_cells_were_made": "The learned potential PET-MAD-S 1.6 cooled 6 melts of about 100 atoms (starting temperature 900 to 1000 K) at 7.2 to 7.9 K/ps, under 1 GPa and with its pressure corrected to DFT's, to 45% of their starting temperature, and then to 300 K in a few ps. VASP, in r²SCAN+rVV10 without spin, then relaxed each glass's atoms and volume at 0 K. The melts were cooled under a load, which was chosen to bring six trial glasses near their measured densities. So fast a quench leaves more disorder than a real glass has, and the composition may really crystallise or unmix.", "cell": "Number 1 of 6. One cell's values scatter about the glass's.", "atoms_in_the_cell": {"Ag": 24, "Se": 9, "Te": 64}, "structure": {"method": "A learned potential's quench, last relaxed in r²SCAN+rVV10 by our DFT code.", "cubic_cell_side_angstrom": 14.235, "positions_angstrom": {"Ag": [[10.5, 11.8, 3.52], [13.99, 8.76, 5.22], [3.88, 6.51, 3.79], [6.74, 11.46, 1.72], [1.74, 1.72, 9.82], [8.83, 4.95, 12.63], [10.01, 8.74, 0.63], [0.63, 13.77, 5.1], [3.13, 0.27, 6.7], [14.23, 9.14, 11.74], [13.25, 12.55, 2.59], [5.56, 1.13, 5.37], [1.2, 4.25, 7.25], [1.72, 11.67, 1.63], [4.78, 2.55, 0.64], [11.18, 2.97, 12.54], [5.96, 10.38, 7.1], [2.88, 7.28, 0.79], [2.06, 8.72, 3.31], [7.25, 14.01, 9.65], [10.32, 0.78, 0.16], [7.32, 8.07, 5.41], [0.98, 11.88, 11.16], [3.33, 10.32, 5.56]], "Se": [[6.89, 11.59, 10.93], [9.21, 7.87, 7.3], [12.98, 3.32, 6.63], [5.25, 12.67, 14.23], [6.02, 2.48, 3.12], [9.6, 4.55, 5.35], [2.58, 1.35, 13.81], [11.81, 13.39, 10.72], [11.6, 11.69, 7.22]], "Te": [[8.05, 7.5, 11.6], [13.83, 10.4, 0.11], [9.18, 12.55, 8.0], [2.98, 10.85, 8.29], [11.25, 7.55, 2.74], [6.2, 4.73, 13.84], [7.95, 10.09, 9.04], [6.0, 7.18, 1.62], [4.09, 2.92, 8.64], [2.78, 4.68, 1.65], [11.21, 2.95, 8.71], [7.18, 1.68, 7.57], [12.11, 8.15, 8.13], [0.47, 0.32, 7.8], [12.13, 2.01, 3.58], [11.24, 11.24, 0.76], [4.78, 9.35, 3.16], [8.97, 3.27, 0.94], [4.71, 7.89, 6.43], [13.88, 6.46, 12.98], [9.28, 1.94, 3.59], [7.36, 9.16, 0.01], [0.99, 3.51, 13.69], [1.71, 5.96, 9.46], [0.25, 4.92, 2.84], [9.04, 6.13, 9.16], [0.22, 11.87, 8.4], [4.89, 7.15, 9.16], [11.3, 9.39, 4.79], [11.73, 9.59, 10.54], [3.13, 3.95, 11.16], [14.2, 7.82, 1.49], [7.96, 10.48, 4.0], [5.72, 1.46, 11.32], [11.94, 13.47, 5.28], [8.84, 13.69, 2.21], [3.33, 14.01, 1.88], [3.38, 14.1, 11.27], [0.87, 11.13, 4.27], [1.52, 1.5, 3.43], [3.28, 9.87, 0.09], [6.69, 0.52, 13.89], [9.02, 2.83, 10.79], [6.45, 4.89, 8.76], [11.21, 4.86, 0.33], [8.88, 11.35, 12.62], [0.69, 8.44, 7.98], [9.87, 1.18, 6.87], [2.69, 9.8, 11.59], [8.15, 6.11, 3.52], [2.98, 2.81, 5.52], [13.34, 5.2, 10.37], [10.82, 7.57, 12.32], [1.17, 6.35, 5.04], [4.29, 6.3, 12.47], [6.9, 12.64, 5.51], [13.7, 13.75, 12.44], [4.23, 12.8, 4.51], [12.04, 5.43, 5.36], [4.47, 13.13, 8.74], [13.72, 2.36, 11.42], [12.86, 0.74, 1.21], [9.62, 14.09, 11.92], [5.9, 4.59, 4.58]]}}, "density": {"method": "The volume that VASP's r²SCAN+rVV10 gave after the learned potential's quench.", "known_error": "It was about 4% under the measured density in 32 chalcogenide glasses and films.", "g_per_cm3": 6.6}, "thermal_conductivity": {"method": "Calculated by the harmonic theory of Allen and Feldman, in r²SCAN+rVV10 without spin, by our plane-wave PAW DFT code. That relaxed the cell's atoms again at its volume, to 0.003 eV/Å, and found its force constants by perturbation theory, at 420 eV and Γ. They were interpolated to 4×4×4 wavevectors. The long-ranged forces of the Born charges are left out in this cell, where the filled and empty levels at that k-point, which may be a defect's, lie within 0.5 eV, and the levels there are smeared by 0.05 eV. A mode's diffusivity sums its couplings to the others by the heat flux, and we gave that sum's delta function a Gaussian's standard deviation of 0.28 meV, which is four spacings of the lower half of the modes. The modes have Bose–Einstein statistics, and the structure is frozen at every temperature. Anharmonicity, the long free paths of sound waves, any electrons' heat and a film's interfaces are left out.", "known_error": "It usually reads low, and it failed its check on changes. For about 35 chalcogenide glasses and films at room temperature, it gave a median of about 0.75 of the measured value, and 0.6 to 1.15 for eight in ten. Most bulk selenides read about 0.7, as did Ge₂Sb₂Te₅, the best-measured film, while one laboratory's films and two Te-rich glasses mostly read high. It followed the changes among bulk Ge–Ga–Se glasses, but among like tellurides it did worse than assuming none. Other temperatures are unchecked, and many such glasses soften or crystallise below 600 K.", "at_300_k_w_per_m_k": 0.186, "along_x_y_and_z_at_300_k_w_per_m_k": [0.18, 0.189, 0.188], "by_temperature_w_per_m_k": {"100 K": 0.174, "150 K": 0.181, "200 K": 0.184, "250 K": 0.185, "300 K": 0.186, "400 K": 0.186, "500 K": 0.187, "600 K": 0.187}}, "run_times": ["r²SCAN+rVV10 relaxation, perturbation theory and Allen–Feldman sums in our DFT code (97 atoms): 4,094 s on 16 vCPUs (AMD EPYC)."]}